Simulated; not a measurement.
{"formula": "Tl3Cu3Ta2S8", "space_group": "C2", "property": "Bader charges", "method": {"name": "r²SCAN+rVV10, with Bader's analysis of the density", "program": "our DFT code", "known_error": "In our tests on over 100 crystals, our DFT code's and VASP's mean charges of an element differed by 0.01 e in the median, and by about 0.3 e at most, in perchlorates, where our DFT code's match a calculation with all the electrons."}, "notes": ["A Bader charge is not an oxidation state: in a salt it's usually smaller, and in an alloy it also counts how the atoms share the space.", "Our own script averages the atoms' charges, and gives any maximum of the density on a bond between two like atoms of a non-metal or metalloid to those atoms.", "The values leave out spin–orbit coupling.", "The remaining notes are on the crystal's structure and ground state.", "A crystal with this formula and space group has been made, but this one began from another, predicted structure, and needn't have the same arrangement of atoms.", "r²SCAN+rVV10 puts Cu's and Ag's filled d levels too high, so such a compound's gap is typically 0.6 to 1.1 eV too narrow, and can close.", "With spin–orbit coupling a gap in r²SCAN+rVV10 is usually too narrow, so it needn't be nearer the real one than the gap without."], "caution": "The crystal's structure or ground state is in some doubt; see the notes after the results.", "structure": {"cell": {"a": 19.234, "b": 5.514, "c": 7.237, "beta": 96.32}, "sites": [["Tl", "2a", 0, 0, 0], ["Tl", "4c", 0.1785, 0.5091, 0.2071], ["Cu", "2b", 0, 0.747, 0.5], ["Cu", "4c", 0.1263, 0.2452, 0.6808], ["Ta", "4c", 0.1317, 0.745, 0.6911], ["S", "4c", 0.0383, 0.5094, 0.7564], ["S", "4c", 0.0945, -0.0202, 0.436], ["S", "4c", 0.1663, 0.0016, 0.9319], ["S", "4c", 0.2191, 0.4918, 0.6293]], "relaxed_in": "r²SCAN+rVV10", "starting_structure": "a calculated one from the Alexandria database"}, "values": {"mean_charges_e": {"Tl": 0.68, "Cu": 0.46, "Ta": 1.95, "S": -0.91}, "mean_basin_volumes_Å3": {"Tl": 31.1, "Cu": 13.4, "Ta": 13.5, "S": 27.6}}, "ground_state": {"method": "r²SCAN+rVV10", "program": "our DFT code", "energy_above_hull_meV_per_atom": 0, "magnetic_order": "none"}, "notes_on_the_results": {"notes": ["The remaining notes are on the crystal's structure and ground state.", "The crystal's relaxation moved far from the starting structure."]}, "run_times": {"this_property": ["Our DFT code, r²SCAN+rVV10 single point with Bader charges (16 atoms, 135 k-points): 50 s on 16 vCPUs (Intel Xeon)."]}}